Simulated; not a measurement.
{"formula": "C12H9ClMnN8", "space_group": "P-1", "property": "magnetic ordering temperature, exchange couplings and magnons", "method": {"name": "r²SCAN linear response, with a classical Monte Carlo", "program": "The DFT code and UppASD 6.0.2"}, "notes": ["The spins are turned slightly, with all the electrons free to relax, and the energy is mapped on E = −Σ J e·e over pairs of unit vectors, so a positive J favours parallel spins.", "The magnons are from linear spin-wave theory without anisotropy.", "The Curie–Weiss temperature is much rougher than an ordering temperature, and can have the wrong sign where couplings compete.", "A coupling's neighbours are the number of such pairs that an atom of its first site has, on average.", "With the same couplings, quantum spins S would have mean-field and Curie–Weiss temperatures (S + 1)/S times as large as these classical ones.", "The remaining notes are on the crystal's structure and ground state.", "r²SCAN makes azides too stable beside N₂. So an azide can seem stable though the real one would release energy by giving off N₂.", "Without a U, the gap in r²SCAN+rVV10 of a compound with moments on an open d shell can be several times too narrow.", "r²SCAN+rVV10 can choose the wrong magnetic order, or give one to a crystal that really has none."], "caution": "Some of these results are doubtful; see the notes after them.", "structure": {"cell": {"a": 7.851, "b": 9.488, "c": 9.789, "alpha": 72.31, "beta": 78.78, "gamma": 80.06}, "sites": [["Mn", "2i", 0.1526, 0.0727, 0.0482], ["C", "2i", -0.0009, 0.2542, 0.2623], ["C", "2i", 0.0793, 0.7061, 0.6119], ["C", "2i", 0.1098, 0.3526, 0.1511], ["C", "2i", 0.1299, 0.9621, 0.663], ["C", "2i", 0.1876, 0.8007, 0.5091], ["C", "2i", 0.2153, 0.9297, 0.5356], ["C", "2i", 0.286, 0.4205, 0.9248], ["C", "2i", 0.3123, 0.5607, 0.9319], ["C", "2i", 0.3688, 0.3733, 0.8036], ["C", "2i", 0.4209, 0.6487, 0.8225], ["C", "2i", 0.4802, 0.4592, 0.6951], ["C", "2i", 0.4945, 0.4035, 0.2946], ["N", "2i", 0.0245, 0.8731, 0.762], ["N", "2i", 0.045, 0.8615, 0.0969], ["N", "2i", 0.0628, 0.7501, 0.1943], ["N", "2i", 0.0801, 0.6421, 0.2877], ["N", "2i", 0.1812, 0.3216, 0.0319], ["N", "2i", 0.349, 0.0002, 0.191], ["N", "2i", 0.3459, 0.0191, 0.876], ["N", "2i", 0.5012, 0.9906, 0.1549], ["H", "2i", 0.0541, 0.6037, 0.5962], ["H", "2i", 0.1266, 0.4533, 0.1763], ["H", "2i", 0.1466, 0.0625, 0.687], ["H", "2i", 0.248, 0.7757, 0.4085], ["H", "2i", 0.2489, 0.6038, 0.022], ["H", "2i", 0.2983, 1.006, 0.457], ["H", "2i", 0.3444, 0.2676, 0.7952], ["H", "2i", 0.4382, 0.7574, 0.828], ["H", "2i", 0.454, 0.5795, 0.397], ["Cl", "2i", 0.3581, 0.2947, 0.4325]], "relaxed_in": "r²SCAN+rVV10", "starting_structure": "a measured one from the Crystallography Open Database"}, "values": {"neel_temperature_K": 5.3, "mean_field_temperature_K": 126, "curie_weiss_temperature_K": -108, "model_keeps_the_order": true, "magnon_bandwidth_meV": 7.1, "fastest_magnon_speed_km_per_s": 3.9, "slowest_magnon_speed_km_per_s": 0.42, "mean_spins_with_what_they_induce_μB": {"Mn": 4.97}, "chief_couplings": [{"pair": "Mn–Mn", "distance_Å": 3.37, "neighbours": 1, "spins": "parallel", "J_meV": 2.3}, {"pair": "Mn–Mn", "distance_Å": 5.36, "neighbours": 1, "spins": "opposed", "J_meV": -30.0}, {"pair": "Mn–Mn", "distance_Å": 7.87, "neighbours": 1, "spins": "opposed", "J_meV": -0.07}, {"pair": "Mn–Mn", "distance_Å": 8.45, "neighbours": 1, "spins": "opposed", "J_meV": -0.03}]}, "ground_state": {"method": "r²SCAN+rVV10", "program": "dft", "energy_above_hull_meV_per_atom": 337, "magnetic_order": "antiferromagnetic"}, "notes_on_the_results": {"notes": ["In this calculation it is an insulator. Its k-mesh is coarser than usual, since the response on the usual one is too large for what a run is given here, so the couplings are less well converged.", "All of one atom's couplings add up to: Mn +32.5 meV. In such a sum each counts as positive where it favours this order. The model fades them out between 7 and 14 Å, and each sum is of the faded ones, though the chief couplings are given whole. In the model, parallel spins lie 30 meV per spin above this order, with the structure held.", "In the model this order is stable against every small turn, so no spiral, canting or other order lies lower.", "In one direction its order has next to no stiffness, since its layers or chains are hardly coupled or since couplings cancel, and a lone layer or chain of such spins never quite orders. So the Monte Carlo's figure is only an estimate: the temperature at which the order spreads across the finite sample that was simulated, or across one of its layers. Whether and where the real crystal orders would depend on its anisotropy and on quantum fluctuations, which are left out.", "The response is on a k-mesh of 18 points, with a smearing of 0.05 eV.", "For Cr, Mn, Fe and Ni, r²SCAN's couplings are usually too strong (judging by Alaei et al., arXiv:2504.15764). Classical spins order too low, which partly hides that in the temperature.", "The remaining notes are on the crystal's structure and ground state.", "Its volume ends 7% smaller than in the measured structure from which it began. The calculation leaves out thermal and zero-point expansion."]}, "run_times": {"this_property": ["r²SCAN single point (124 atoms, 12 k-points, spin-polarised, light settings): 29 s on 16 vCPUs (AMD EPYC).", "r²SCAN single point with exchange couplings (124 atoms, 18 k-points, spin-polarised): 5.3 min on 16 vCPUs (Intel Xeon).", "UppASD, classical Heisenberg Monte Carlo temperature scan with the model's ground state and spin waves (4 spins and 60 couplings per cell, supercells of some thousands of spins): 2.4 min on 2 vCPUs (AMD EPYC).", "Together these used 98 vCPU-minutes."]}}